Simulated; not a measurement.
{"formula": "InVO4", "space_group": "Cmcm", "property": "the gap and the moments in a hybrid functional", "method": {"name": "a hybrid functional, starting from the crystal as relaxed in r²SCAN", "program": "dft", "settings": {"hybrid": "r2SCAN0"}, "run_in": "r²SCAN0", "as_run": ["The DFT code calculated the crystal as relaxed in r²SCAN, with no atom moved, in r²SCAN0, which has 25% exact exchange at every range, with the rest of exchange and correlation from r²SCAN."], "in_general": "Bands and any moments are made self-consistent in the hybrid from the ground state's magnetic order, with atoms held and without spin–orbit coupling. The less a crystal screens, the more exact exchange it needs. In our tests against 125 nonmagnetic solids' measured gaps, HSE06 was mostly nearer where PBE0 gave under 5 eV, which averaged 0.5 too wide. PBE0 was nearer above. Beyond 6.5 eV both fell short. The DFT code gives the levels and the moments, and our own scripts find the band edges among them."}, "notes": ["The DFT code calculated the crystal as relaxed in r²SCAN, with no atom moved, in r²SCAN0, which has 25% exact exchange at every range, with the rest of exchange and correlation from r²SCAN."], "values": {"band_gap_by_r²SCAN0_in_eV": 5.8}, "structure": {"cell": {"a": 5.745, "b": 8.523, "c": 6.645}, "sites": [["In", "4a", 0, 0, 0], ["V", "4c", 0, 0.3599, 0.25], ["O", "8f", 0, 0.248, 0.0458], ["O", "8g", 0.2431, 0.9752, 0.25]], "relaxed_in": "r²SCAN", "starting_structure": "a measured one from the Crystallography Open Database"}, "notes_on_the_results": {"notes": ["Band gap (r²SCAN0): 5.80 eV, direct, at the zone-boundary point k = (0, 1, 0). r²SCAN's own gap is 3.60 eV, and direct. Here k is in the reciprocal axes of the conventional cell."]}, "run_times": {"this_calculation": ["r²SCAN0 single point with band energies (12 atoms, 45 k-points, bands at 5 k-points): 30 s on 16 vCPUs (AMD EPYC)."]}}